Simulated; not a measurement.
{"formula": "Mg2CoH5", "space_group": "I4mm", "property": "band gap", "method": {"name": "HSE06, without phonons or spin–orbit coupling, but for the values that name the coupling", "program": "dft", "known_error": "In our tests on eight compounds of Cr, Fe, Co or Ni without moments, HSE06's gap was always wider than the measured one, by 0.5 to 2.3 eV, about as much as it lay above plain r²SCAN's."}, "notes": ["If this gap lies between the filled and the empty d levels of Co, HSE06 may overstate it, since in pyrite it sets such levels over 1 eV farther apart than GW does (Zhang and Jiang, 2021, Front. Chem. 9, 747972).", "HSE06's band edges were sought on its k-mesh, at points where the ground state's bands lie at or near their edges, and where its own levels pointed to a narrower gap. So a place that symmetry doesn't fix is usually taken from those bands, and is only rough.", "Coordinates of k are in the reciprocal axes of the conventional cell."], "caution": "The crystal's structure or ground state is in some doubt; see the notes after the results.", "structure": {"cell": {"a": 4.412, "c": 6.574}, "sites": [["Mg", "4b", 0, 0.5, 0], ["Co", "2a", 0, 0, 0.2413], ["H", "2a", 0, 0, 0.0084], ["H", "8c", 0.241, 0.241, 0.2632]], "relaxed_in": "r²SCAN", "starting_structure": "a calculated one from the Alexandria database"}, "values": {"band_gap_eV": 1.03, "gap_type": "indirect", "valence_top_at": "Γ", "conduction_bottom_at": "zone-boundary point k = (0.5, 0.5, 0)", "least_direct_gap_eV": 2.65, "least_direct_gap_at": "near k = (0.39, 0.39, 0)", "band_gap_with_spin_orbit_eV": 1.03}, "measured": ["Measured on Mg2CoH5 (P4/nmm): band gap 2.0 eV (empty Mg p-states to valence band edge, X-ray absorption and emission)."], "ground_state": {"method": "r²SCAN", "program": "dft", "energy_above_hull_meV_per_atom": 12, "band_gap_eV": 0.19, "magnetic_order": "none"}, "notes_on_the_results": {"notes": ["Spin–orbit coupling doesn't change the gap in r²SCAN on this structure, and so is taken not to change HSE06's.", "The remaining notes are on the crystal's structure and ground state.", "The crystal lies 12 meV per atom above another structure of this formula, one from the Materials Project in space group P4/nmm."]}, "run_times": {"this_property": ["HSE06 single point with band energies (8 atoms, 6×6×6 k-mesh, bands at 1 k-point): 12 s on 16 vCPUs (Intel Xeon).", "r²SCAN+SOC single point with band energies (8 atoms, 6×6×6 k-mesh, with a search for the band edges over many further k-points): 9 s on 16 vCPUs (Intel Xeon).", "Together these used 5.6 vCPU-minutes.", "Of these, the runs added for a study of the band edges with spin–orbit coupling (methods run: r²SCAN+SOC) used 2.4 vCPU-minutes.", "A calculation may also rest on runs that weren't added for it."]}}